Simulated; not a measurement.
{"formula": "KTl2WF6", "space_group": "P2_1/c", "property": "relaxed structure and formation energy", "method": {"name": "r²SCAN+U (U = 3 eV on W)", "program": "dft", "known_error": "On oxides and halides with a U in our tests, it missed measured formation enthalpies by 0.03 eV per atom and volumes by 1% on average. Its competing phases and elements may have used any of our builds. Put on one zero, their energies agreed within 0.13 meV per atom in nine of ten, but about one magnetic run in fifty ended in another state."}, "notes": ["DFT took every step of the relaxation. No distortion of lower symmetry was looked for, except any that an order of spins or orbitals brings, so the crystal may be unstable against one.", "The values with spin–orbit coupling rest on a further run, with no atom moved and the spins started along c. All the others leave it out.", "The hull is built from a list of measured and predicted phases of these elements, in the same method. Most of those were relaxed by a learned potential and then loosely by DFT, which in a few left the potential's cell as it was.", "The energies of the metals with a U, and of O₂, F₂ and Cl₂, each have a shift that is fitted to measured formation enthalpies.", "In our tests on fluorides of Cr and Co, the method favoured the metal's higher valence by about 0.2 eV per metal atom, which bears on the energy above the hull.", "A label such as F1 counts that element's sites, in the structure's order.", "The formation energy is relative to bcc K, hcp Tl, W's fitted energy and F₂'s fitted energy.", "Our list of phases has no other structure of this formula, so none was compared.", "The formation energy isn't corrected for spin–orbit coupling.", "The gap in r²SCAN+U may be too narrow, but a U on Mo or W can also open a gap in a crystal that is really a metal.", "The magnetic orders were compared without spin–orbit coupling, which is strong on W, and can change which is lowest.", "r²SCAN+U can choose the wrong magnetic order, or give one to a crystal that really has none."], "caution": "Some of these results are doubtful; see the notes after them.", "values": {"formation_energy_eV_per_atom": -2.431, "energy_above_hull_meV_per_atom": 16, "band_gap_eV": 2.33, "gap_is_direct": true, "least_direct_gap_eV": 2.33, "density_g_per_cm3": 6.65, "volume_Å3_per_atom": 18.63, "magnetic_order": "ferromagnetic", "kind_of_order_is_decided_in_this_method": false, "net_moment_μB_per_formula_unit": 3.0, "band_gap_with_spin_orbit_eV": 2.05, "dimensions_of_bonding": 3, "is_polar": false, "nearest_neighbours_Å": {"W–F": 2.08, "K–F": 2.58, "Tl–F": 2.77}, "neighbours": {"K": "6 F (2 at 2.58, 2 at 2.59 and 2 at 2.60 Å) [KF₆ octahedron, angles 80 to 100°]", "Tl": "6 F at 2.77 to 2.96 Å [3 more F at 3.47 to 3.54 Å]", "W": "6 F at 2.08 Å [WF₆ octahedron, angles 84 to 96°]", "F1": "1 W at 2.08 Å, 1 K at 2.59 Å and 2 Tl at 2.77 and 2.79 Å", "F2": "1 W at 2.08 Å, 1 K at 2.60 Å and 2 Tl at 2.78 and 2.96 Å", "F3": "1 W at 2.08 Å, 1 K at 2.58 Å and 2 Tl at 2.78 and 2.79 Å"}, "shortest_distances_of_other_pairs_Å": {"Tl–W": 3.73, "K–Tl": 3.74}, "lowest_mixture_of_other_formulas": [{"formula": "K2WF7", "space_group": "P2_1/c", "share_of_atoms": 0.5, "formation_energy_eV_per_atom": -3.019, "structure_is_by_analogy": true}, {"formula": "TlF", "space_group": "Pbcm", "share_of_atoms": 0.325, "formation_energy_eV_per_atom": -1.893, "structure_is_from": "the Materials Project"}, {"formula": "Tl3WF7", "space_group": "R3m", "share_of_atoms": 0.138, "formation_energy_eV_per_atom": -2.34, "structure_is_from": "Alexandria"}, {"formula": "W", "share_of_atoms": 0.037}], "energy_above_that_mixture_meV_per_atom": 16}, "structure": {"cell": {"a": 6.215, "b": 6.618, "c": 11.037, "beta": 124.84}, "sites": [["K", "2a", 0, 0, 0], ["Tl", "4e", 0.23, 0.0385, 0.7375], ["W", "2d", 0.5, 0, 0.5], ["F", "4e", 0.2045, 0.1664, 0.4888], ["F", "4e", 0.2444, 0.7587, 0.4421], ["F", "4e", 0.3485, 0.052, 0.279]], "relaxed_in": "r²SCAN+U (U = 3 eV on W)", "before_relaxation": {"source": "a calculated one from the Alexandria database", "space_group": "P2_1/c", "cell": {"a": 6.424, "b": 6.65, "c": 11.211, "beta": 124.66}, "sites": [["K", "2a", 0, 0, 0], ["Tl", "4e", 0.237, 0.0396, 0.7453], ["W", "2d", 0.5, 0, 0.5], ["F", "4e", 0.1918, 0.1725, 0.4662], ["F", "4e", 0.2716, 0.7386, 0.4455], ["F", "4e", 0.3672, 0.0407, 0.2788]]}}, "notes_on_the_results": {"notes": ["The lowest orders that were compared lie within 1 meV per magnetic atom of each other, so in this method the crystal would order only below about 10 K, if at all, unless other pairs of spins couple more strongly.", "Through its 6 F, Tl shares edges with 1 Tl and 2 W, and corners with 4 Tl (Tl–F–Tl 103 to 112°) and 2 W. Through its 6 F, W shares edges with 4 Tl, and corners with 4 Tl. That count leaves out K.", "The lowest calculated mixture of competing phases rests on the fitted energy of W, with which that metal's compounds are usually off by 0.1 eV for each of its atoms, and seldom by over 0.3. Alloys and other metal-rich compounds of W are left out in r²SCAN+U, and one of them might lower the mixture.", "The magnetic order is undecided, since the lowest states are too close to rank with confidence.", "The gap depends on the order: in r²SCAN+U and on the same k-points, another state, with opposed spins and no net moment, has a gap that is 0.06 eV wider.", "Occupations of the d shells' natural orbitals, out of 1 for each spin, with U = 3 eV on W: W, majority 0.99 × 2, 0.98, 0.22, 0.21 and minority 0.20, 0.19, 0.09, 0.08 × 2.", "The band gap is direct, at the zone-boundary point k = (0.5, 0.5, −0.5). Both edges of the gap belong to the majority spin. The valence bands are as high at the zone-boundary point k = (0.5, 0, −1), to within 0.01 eV. Here k is in the reciprocal axes of the conventional cell."]}, "run_times": {"relaxation_and_ground_state": ["The learned potential PET-MAD, first guess at the structure, which DFT may not use (20 atoms): 21 s on 4 vCPUs (AMD EPYC).", "r²SCAN+U single point, 8 runs (20 atoms): from 18 s (24 k-points, light settings) to 47 s (24 k-points, spin-polarised) on 4 vCPUs (Intel Xeon), summing to 4.7 min.", "r²SCAN+U single point, 24 runs (spin-polarised): from 4 s (20 atoms, 24 k-points, light settings) to 33 s (20 atoms, 96 k-points) on 16 vCPUs, summing to 5.9 min.", "r²SCAN+U relaxation, 4 runs (20 atoms, spin-polarised): from 6 s (24 k-points, 2 steps) to 34 s (24 k-points, 5 steps) on 16 vCPUs, summing to 63 s.", "r²SCAN+U single point with band energies, 3 runs (20 atoms, spin-polarised): from 15 s (96 k-points, bands at 46 k-points) to 67 s (96 k-points, bands at 86 k-points) on 16 vCPUs, summing to 1.7 min.", "r²SCAN+U+SOC single point with band energies, 2 runs (20 atoms, 24 k-points): 48 s (with a search for the band edges over many further k-points) and 62 s (bands at 16 k-points) on 16 vCPUs (Intel Xeon).", "Together these used 3.1 vCPU-hours."]}}